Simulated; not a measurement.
{"formula": "Mg3Au5", "space_group": "Cmmm", "property": "electric field gradients and quadrupole couplings", "method": {"name": "r²SCAN", "program": "dft", "known_error": "These runs use's own PAW data, which differ from the ground state's."}, "notes": ["The gradients are for atoms at rest. Vzz is the tensor's principal value of largest size. A coupling is the size of eQVzz/h, for the isotope's tabulated quadrupole moment Q (Stone, IAEA, INDC(NDS)-0833, 2021). A site's number counts its element's sites in the structure's order.", "Spin–orbit coupling is left out, which can move the gradients at and beside Au. In our tests it moved some heavy elements' by next to nothing, and Bi's in Bi₂Se₃ by over half."], "caution": "Some of these results are doubtful; see the notes after them.", "values": {"sites": {"Mg1": {"Vzz_1e21_V_per_m2": -1.21, "asymmetry": 0.74, "isotope": "25Mg", "quadrupole_coupling_size_MHz": 5.82, "highest_NQR_line_MHz": 1.61}, "Mg2": {"Vzz_1e21_V_per_m2": -0.06, "asymmetry": 0.82, "isotope": "25Mg", "quadrupole_coupling_size_MHz": 0.296, "highest_NQR_line_MHz": 0.081}, "Au1": {"Vzz_1e21_V_per_m2": 15.2, "asymmetry": 0.35, "Vzz_axis": "along c", "isotope": "197Au", "quadrupole_coupling_size_MHz": 201, "highest_NQR_line_MHz": 103}, "Au2": {"Vzz_1e21_V_per_m2": -16.0, "asymmetry": 0.85, "Vzz_axis": "towards a neighbouring Au", "isotope": "197Au", "quadrupole_coupling_size_MHz": 212, "highest_NQR_line_MHz": 118}, "Au3": {"Vzz_1e21_V_per_m2": 2.24, "asymmetry": 0.29, "Vzz_axis": "along b", "isotope": "197Au", "quadrupole_coupling_size_MHz": 29.6, "highest_NQR_line_MHz": 15.0}}}, "structure": {"cell": {"a": 7.491, "b": 8.447, "c": 4.401}, "sites": [["Mg", "2a", 0, 0, 0], ["Mg", "4j", 0, 0.283, 0.5], ["Au", "2b", 0.5, 0, 0], ["Au", "4e", 0.25, 0.25, 0], ["Au", "4h", 0.2092, 0, 0.5]], "relaxed_in": "r²SCAN", "starting_structure": "a calculated one, made by putting other elements into a structure from the Materials Project or the Crystallography Open Database and relaxing it with the learned potential PET-OMat"}, "ground_state": {"method": "r²SCAN", "program": "dft", "energy_above_hull_meV_per_atom": 13, "magnetic_order": "none"}, "notes_on_the_results": {"notes": ["At Au3, a coarser mesh of k-points changes the gradient by 22%.", "By Löwdin's projections in the DFT code, Au1's d orbitals hold 9.79 electrons, and dxy + dx²−y² − (dxz + dyz)/2 − dz² is −0.02, with z along the axis of Vzz; Au2's d orbitals hold 9.81 electrons, and dxy + dx²−y² − (dxz + dyz)/2 − dz² is +0.02, with z along the axis of Vzz; Au3's d orbitals hold 9.82 electrons, and dxy + dx²−y² − (dxz + dyz)/2 − dz² is −0.01, with z along the axis of Vzz. These counts move charge from anions to cations, so they compare only between sites with like neighbours, and to about 0.03 electron. A positive imbalance makes Vzz more positive, but uneven p orbitals, which aren't counted, often outweigh it.", "The gradient at Au1, Au2 and Au3 is less sure than the known error says. Those of linear gold(I) were 11 to 38% too small, and those of square-planar gold(III) up to 1.9 mm/s off, most of all where the measured one is near zero.", "At Mg1 and Mg2, a coarser mesh of k-points may change the gradient by up to a quarter, or by 0.04 × 10²¹ V/m² where it is small.", "Where the asymmetry is near 1, Vzz's sign and axis say little.", "The remaining notes are on the crystal's structure and ground state.", "Another structure of this formula, one built by analogy with a form of Mg₃Ag₅, in space group P4/mmm, lies 11 meV per atom below the crystal."]}, "run_times": {"this_property": ["r²SCAN single point with electric field gradients (8 atoms, 2,880 k-points): 70 s on 4 vCPUs (Intel Xeon).", "r²SCAN single point with electric field gradients on a coarser k-mesh as a check (8 atoms, 1,440 k-points): 2.6 min on 4 vCPUs (Intel Xeon).", "r²SCAN single point (8 atoms, 686 k-points): 30 s on 4 vCPUs (AMD EPYC).", "Together these used 17 vCPU-minutes."]}}